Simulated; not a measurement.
{"title": "Selective deposition: a molecule's loss from a full layer of OctSH [1-octanethiol] on amorphous Al₂O₃ with 7.2 OH per nm², by H₂ [hydrogen]", "notation": "A star marks what is bound to the surface. Where an atom or a bond is called the face's, it may be the layer's.", "scope": "Only a few sorts of loss were searched, and “the by-product” is whatever leaves the layer. No other isomer of what leaves was searched.", "series": [{"series": "Selective deposition: a molecule's loss from a layer of OctSH [1-octanethiol] on each surface, by H₂ [hydrogen]", "what_changes": "the surface"}, {"series": "Selective deposition: a molecule's loss from a layer of each inhibitor on amorphous Al₂O₃ with 7.2 OH per nm², by H₂ [hydrogen]", "what_changes": "the inhibitor"}, {"series": "Selective deposition: a molecule's loss from a layer of OctSH [1-octanethiol] on amorphous Al₂O₃ with 7.2 OH per nm², by each co-reactant", "what_changes": "the co-reactant"}], "method": {"slab": "The slab was cut from a glass that the learned potential PET-MAD-S 1.6 quenched from the melt, and that r²SCAN+rVV10 relaxed to zero stress. Its lower part is held, and carries three split water molecules. That potential placed the water, and annealed the slab, and r²SCAN+rVV10 then chose among several forms. It carries a layer of C₈H₁₇S from OctSH, held by S–Al bonds, in place of some of the face's OH (OctSH + OH* → C₈H₁₇S* + H₂O), with 5 in the cell, or 4.5 per nm². Learned potentials proposed that packing, and it's full by our own criterion. For each sort of loss up to three molecules were tried, from the half that the potential finds better held (or the nearest pairs, for a disulfide), and the easiest is given. A weaker one may go sooner, and the last ones later. For this record DFT relaxed all but the 52 held atoms of the slab's 231 (Al₃₆C₄₀H₉₄S₅O₅₆), in a periodic cell of 10.36 by 10.70 Å at 90° (1.11 nm²) that is 37.5 Å high.", "dft": "Plane-wave PAW DFT, with a cutoff of 540 eV (around which the plane waves fade out), the Γ point alone, Gaussian smearing of 0.01 eV and a dipole correction. Each gas is one molecule in a box, at the same cutoff. Structures were converged on r²SCAN+rVV10's own forces, to 0.03 eV/Å unless a doubt says otherwise, by our optimiser, in which a learned potential only chooses the next point. Each energy is then a single point with a search for lower electronic states, magnetic ones included. The values in HSE06-D3(BJ), optB88-vdW, rev-vdW-DF2 and ωB97M-V are such single points on r²SCAN+rVV10's structures, and not those methods' own minima or saddles.", "search_for_poses": "The bound state is the lowest unreacted one that the searches for reactions met, so only places near the reacting sites were tried.", "search_for_reactions": "The sorts of reaction were chosen by rule, from the molecule's groups and the face's sites. Each was searched with the potential PET-MAD (PET-MAD-S 1.6, learned from r²SCAN without spin), with D3(BJ) added, from many docked starts at a few sites of each kind, by climbing from half-made bonds and by driving them. DFT followed the likeliest paths of the likeliest sorts, going by their tops and by how firmly their products are held. A product is its own path's, and a lower one may lie at another site. A saddle has a negative curvature in DFT, and was followed down on both sides. No barrier was searched for between the gas, the bound state and a path's own start. A lower path, or another reaction altogether, may exist.", "warnings": "The optimiser's points go through the program's interface for dynamics, which can warn of a trajectory's energy whenever the search jumps to an unrelated structure. A real change of electronic state at a given structure shows against its single point, and is then listed as a doubt.", "states": "All of these are r²SCAN+rVV10's, unless a key names another method. An atom's number is its place in the cell, and a bonded neighbour is any atom within about 1.3 times the sum of the covalent radii, which at a saddle can be a mere contact. Energies count from the surface before the step, with any arriving gas far away. An imaginary wavenumber is from DFT's curvature along a direction that the optimiser's model gave, so its size is a lower limit. A slab's gap and edges are those of the whole thin slab at its k-points, surface states and underside included, so they aren't the material's own. Where a molecule has no bound empty level, its LUMO is a state of its box. The dipole is the whole cell's, and is positive where its positive end is on top. Lists of vibrations hold the other atoms still, and so can give a smaller imaginary one. Positions are those of the molecule and the atoms that hold it, with the vacuum along +z."}, "known_errors": ["This method's transition states missed our check against measurements: r²SCAN+rVV10 put 18 of 19, mostly of small molecules on silicon and metals, lower against the gas than experiments do, and was off by 0.38 eV on average (76% of their mean size, or 3.7 decades in a rate at 250 °C), and rev-vdW-DF2 by 0.30 eV (59%). A second check judged r²SCAN+rVV10's mean errors by pass marks that we fixed beforehand. Its measurements are mostly of small molecules, and its desorptions mostly of weakly bound ones, near 200 K. The 55 free-energy barriers to desorption from metals were 22% off, mostly too high, which passes, but is no better than guessing one value for all (rev-vdW-DF2 was 30% off, mostly too low, and misses). Without Au and Ag r²SCAN+rVV10's error is 32%, which would miss. The 31 on bare oxides and graphite were 18% off, which passes (rev-vdW-DF2 was 29% off, and misses). The 20 prefactors of desorption were 1.5 decades off, mostly too high, which only just passes, but is no better than guessing one value for all. The 16 free-energy barriers to a first reaction on metals were 26% off, mostly too low, which misses (rev-vdW-DF2 was 26% off, mostly too low, and misses). The 14 free-energy barriers to a layer's decomposition on metals were 51% off, mostly too high, which misses, and is no better than guessing one value for all (rev-vdW-DF2 was 50% off, and misses). The worst was four times too high, in a perfect layer that left its fragments no free site, and 3 more layers gave no value. The 10 chances that a precursor reacts at a collision were 4.2 decades off, too high in 8, which misses, and is no better than guessing one value for all (rev-vdW-DF2 was 4.0 decades off, too high in 8, and misses). About half of those references are our estimates from the dose that saturates a face, whereas the calculation is for its best site. The 12 chances that H₂ or CH₄ reacts at a collision with a metal were 1.6 decades off, too high in 12, which passes (rev-vdW-DF2 was 1.0 decades off, too high in 10, and passes). The 43 full layers' densities were 27% off, which misses. On metals the outcome was right for 42 of 43 molecules that react on heating, and 18 of 27 that leave whole, which misses. Another 5 of its slowest cases hadn't ended. No rate was checked for a precursor of Mo, Ru or Hf, on a native oxide, or for any precursor on a layer.", "Outside the rates, energies are electronic ones, extrapolated to no smearing, with no zero-point, thermal or entropy terms and no spin–orbit coupling. They hold for this slab and coverage, and the slab's size wasn't varied for this case.", "The layer is one small, perfect patch, and its neighbours' rearranging adds noise to every energy. A molecule beside a gap, a step or an earlier loss may go much sooner. One that has made further bonds to the face or to its neighbours, which this layer leaves out, may go much later.", "These are calculated steps on ideal slabs, and no forecast of whether or where a film grows, even where the methods agree. A rule that we built on such steps called 22 of 50 published cases of selective deposition rightly (44%), where always saying “no selectivity” gets 25.", "The Al₂O₃ slab isn't in its lowest form. The values here count from the slab as it was prepared, unless they say otherwise."], "doubts": ["This is one patch of 1.1 nm² of one glass, whose sites differ from each other and from other patches'.", "Some of these results are doubtful; see the notes after them."], "binding": {"value": {"quantity": "adsorption energy, which is negative where it binds. With its sign turned it's the barrier to desorption, if none lies in the way of adsorption", "eV": {"r²SCAN+rVV10": -0.05, "HSE06-D3(BJ)": -0.06, "optB88-vdW": -0.08, "rev-vdW-DF2": -0.04, "ωB97M-V": -0.1}, "agreement": "The slab's 5 methods with dispersion agree on the sign, and span 0.06 eV, about a value near zero."}, "held_by": "no bond or hydrogen bond, going by distances", "shortest_distances_Å": {"its H to the face's H": 2.18}, "states": {"the surface alone": {"bonded_neighbours_Å": {"H124": "C108 1.10", "H226": "C211 1.10"}, "bader_charges_e": {"H124": 0.0, "H226": 0.0}, "gap_eV": {"r²SCAN+rVV10": 3.16, "HSE06-D3(BJ)": 3.87}, "band_edges_from_the_vacuum_eV": {"r²SCAN+rVV10": {"highest_filled": -5.03, "lowest_empty": -1.88}, "HSE06-D3(BJ)": {"highest_filled": -5.55, "lowest_empty": -1.68}}, "dipole_e_Å": -0.12}, "the free molecule": {"bonded_neighbours_Å": {"H232": "H233 0.74"}, "bader_charges_e": {"H232": 0.0}, "homo_lumo_gap_eV": {"r²SCAN+rVV10": 10.91, "HSE06-D3(BJ)": 11.49}}, "the bound molecule": {"bonded_neighbours_Å": {"H124": "C108 1.09", "H226": "C211 1.10", "H232": "H233 0.75"}, "bader_charges_e": {"H124": 0.01, "H226": 0.0, "H232": -0.03, "sum over the atoms from the gas": -0.01}, "gap_eV": {"r²SCAN+rVV10": 3.15, "HSE06-D3(BJ)": 3.87}, "dipole_e_Å": -0.13}}, "vibrations": {"method": "r²SCAN+rVV10, harmonic, with imaginary wavenumbers written as negative", "moving_atoms": "H2", "zero_point_energy_less_the_reactants_eV": 0.09, "wavenumbers_per_cm": [4339, 396, 366, 300, 251, 191]}, "positions_Å": "C108 2.16 14.56 19.22; H124 2.96 14.61 18.48; C211 4.39 10.68 19.21; H226 4.44 11.57 18.57; H232 4.01 13.24 17.15; H233 4.74 13.37 17.08"}, "reactions": [{"sort": "the group's replacement by the co-reactant", "equation": "C₈H₁₇S* + H₂ → OctSH + H*", "reacting_bonds": {"where_the_path's_search_began": "at an Al atom bonded to three O and one S, for the third molecule that was tried", "bonds_to_form": ["H233–S136", "H232–Al87"], "bonds_to_break": ["H232–H233"], "bonds_free_to_break_or_stay": ["S136–Al87"]}, "outcome": "One saddle was found on the path.", "values": [{"quantity": "barrier, from the bound molecule to the highest saddle", "eV": {"HSE06-D3(BJ)": 1.49, "optB88-vdW": 1.53, "rev-vdW-DF2": 1.43, "ωB97M-V": 1.73}}, {"quantity": "energy of the highest saddle, from the reactants apart", "eV": {"HSE06-D3(BJ)": 1.43, "optB88-vdW": 1.45, "ωB97M-V": 1.63}}, {"quantity": "reaction energy with all the products on the surface, from the reactants apart", "eV": {"HSE06-D3(BJ)": 0.75, "rev-vdW-DF2": 0.74, "ωB97M-V": 0.75}}, {"quantity": "reaction energy with the by-product in the gas, from the reactants apart", "eV": {"HSE06-D3(BJ)": 1.68, "optB88-vdW": 2.07, "rev-vdW-DF2": 1.66, "ωB97M-V": 1.88}}, {"quantity": "desorption energy of the by-product, which includes the surface's relaxation afterwards, with no barrier searched for", "eV": {"r²SCAN+rVV10": 0.99, "HSE06-D3(BJ)": 0.94, "optB88-vdW": 1.31, "rev-vdW-DF2": 0.92, "ωB97M-V": 1.13}, "agreement": "The slab's 5 methods with dispersion agree on the sign, and span 0.39 eV, or 39% of r²SCAN+rVV10's value."}], "states": [{"state": "the path's start", "is": "a minimum", "energy_eV": 0.13, "lengths_Å": {"H233–S136": 2.7, "H232–Al87": 2.86, "H232–H233": 0.74, "S136–Al87": 2.25}}, {"state": "the saddle", "is": "a saddle", "lengths_Å": {"H233–S136": 1.64, "H232–Al87": 1.74, "H232–H233": 1.01, "S136–Al87": 2.8}, "angles_deg": {"H232–H233–S136": 163, "Al87–S136–H233": 41, "H233–H232–Al87": 83, "S136–Al87–H232": 66}, "imaginary_wavenumber_per_cm": 580, "bonded_neighbours_Å": {"Al87": "H232 1.74, H233 1.90, O88 1.75, O71 1.80, O81 1.83, S136 2.80", "S136": "H233 1.64, C135 1.83, Al87 2.80", "H232": "Al87 1.74", "H233": "S136 1.64, Al87 1.90"}, "bader_charges_e": {"Al87": 2.56, "S136": -0.48, "H232": -0.49, "H233": 0.17}, "gap_eV": {"r²SCAN+rVV10": 3.49, "HSE06-D3(BJ)": 4.13}, "dipole_e_Å": -0.07}, {"state": "the path's end", "is": "a minimum", "lengths_Å": {"H233–S136": 1.35, "H232–Al87": 1.59, "H232–H233": 1.75, "S136–Al87": 4.15}, "bonded_neighbours_Å": {"Al87": "H232 1.59, O88 1.75, O71 1.81, O81 1.85", "S136": "H233 1.35, C135 1.83", "H232": "Al87 1.59", "H233": "S136 1.35"}, "bader_charges_e": {"Al87": 2.52, "S136": -0.1, "H232": -0.74, "H233": 0.04}, "gap_eV": {"r²SCAN+rVV10": 3.6, "HSE06-D3(BJ)": 4.33}, "dipole_e_Å": -0.11}, {"state": "the surface after the step", "is": "a minimum", "lengths_Å": {"H232–Al87": 1.59}, "bonded_neighbours_Å": {"H232": "Al87 1.59"}, "bader_charges_e": {"Al87": 2.52}, "gap_eV": {"r²SCAN+rVV10": 3.68, "HSE06-D3(BJ)": 4.4}, "band_edges_from_the_vacuum_eV": {"r²SCAN+rVV10": {"highest_filled": -5.53, "lowest_empty": -1.85}, "HSE06-D3(BJ)": {"highest_filled": -6.05, "lowest_empty": -1.64}}, "dipole_e_Å": -0.1}, {"state": "the leaving gas", "is": "a molecule of C₈H₁₈S", "lengths_Å": {"H233–S136": 1.34}, "bonded_neighbours_Å": {"S136": "H233 1.34, C135 1.83", "H233": "S136 1.34"}, "bader_charges_e": {"S136": -0.01, "H233": -0.06}, "homo_lumo_gap_eV": {"r²SCAN+rVV10": 5.39, "HSE06-D3(BJ)": 5.79}}], "vibrations_at_its_top": {"method": "r²SCAN+rVV10, harmonic, with imaginary wavenumbers written as negative", "moving_atoms": "C8H19AlS", "zero_point_energy_less_the_reactants_eV": 0.08, "wavenumbers_per_cm": [3091, 3078, 3050, 3044, 3035, 3027, 3017, 3011, 3009, 3005, 2999, 2997, 2989, 2984, 2977, 2973, 2964, 1682, 1501, 1493, 1491, 1486, 1477, 1470, 1464, 1463, 1463, 1453, 1398, 1384, 1380, 1364, 1336, 1331, 1326, 1317, 1310, 1294, 1281, 1258, 1245, 1240, 1212, 1203, 1137, 1088, 1077, 1069, 1059, 1047, 1034, 1016, 1011, 993, 931, 902, 852, 787, 750, 740, 731, 723, 554, 504, 490, 453, 435, 379, 339, 298, 261, 241, 207, 205, 200, 176, 172, 151, 129, 111, 97, 88, 70, 60, 49, 39, -549]}, "positions_Å": {"the saddle": "O71 8.58 6.67 15.97; O81 6.11 4.81 15.01; Al87 7.55 5.19 16.07; O88 8.72 4.02 15.48; C128 4.20 10.74 26.85; C129 5.18 10.60 25.70; C130 4.83 9.45 24.76; C131 5.80 9.27 23.61; C132 5.39 8.16 22.65; C133 6.25 8.05 21.40; C134 5.74 7.00 20.43; C135 6.43 7.02 19.07; S136 5.54 6.01 17.84; H137 3.18 10.88 26.48; H138 4.44 11.58 27.50; H139 4.20 9.83 27.47; H140 5.21 11.53 25.12; H141 6.20 10.46 26.09; H142 3.82 9.61 24.36; H143 4.77 8.52 25.34; H144 6.81 9.08 24.00; H145 5.87 10.21 23.05; H146 4.35 8.31 22.35; H147 5.40 7.20 23.19; H148 6.26 9.03 20.90; H149 7.29 7.85 21.68; H150 5.83 6.00 20.87; H151 4.66 7.15 20.28; H152 7.46 6.64 19.15; H153 6.50 8.05 18.69; H232 7.73 4.59 17.68; H233 6.80 4.98 17.80", "the surface after the step": "O71 8.64 6.69 15.92; O81 6.10 4.81 14.97; Al87 7.53 5.24 16.04; O88 8.73 4.06 15.52; H232 6.94 5.30 17.51"}}], "rates": {"about": "Rates are by transition-state theory, from each named method's energies on r²SCAN+rVV10's structures, with a value for each temperature. The spread is the range of the methods' logarithms. rev-vdW-DF2 and optB88-vdW are close kin, so their agreement shows little. Gases are ideal, with their translation, rigid rotation, symmetry number and spin. Calculated vibrations are r²SCAN+rVV10's harmonic ones, of the whole molecule and of the surface's light atoms that it engages. A small imaginary one counts as real, and any under 50 cm⁻¹ is raised to that. Every site is taken to cover 0.2 nm², to match the calculated one, to ignore its neighbours and to trap each molecule that strikes it while it's empty. Desorption follows from that by detailed balance. “At once” marks a constant over kT/h, about 10¹³ s⁻¹, where this theory fails and no spread is given. A reaction's rate is how fast an unreacted site is converted for good, if that were its only reaction. A layer's group that leaves as a molecule counts as lost only once it's in the gas. The rate includes the wait for a molecule, so it can't exceed the collisions, and methods that all reach that limit may still differ on the barrier. Tunnelling, other conformers and a weakly bound molecule's free gliding are left out, so the spread isn't the whole error. These are single steps on an ideal face, and not rates of growth.", "celsius": [150, 250, 350, 450], "gas_pressure_Pa": 10, "log10_collisions_with_a_site_per_second": [5.3, 5.2, 5.2, 5.1], "the_whole_molecule": {"vibrations": "calculated", "entropy_of_adsorption_J_per_mol_K_at_250_C_and_1_bar": -95, "desorption": {"log10_rate_constant_per_second": {"r²SCAN+rVV10": ["at once", "at once", "at once", "at once"], "rev-vdW-DF2": ["at once", "at once", "at once", "at once"], "optB88-vdW": ["at once", "at once", "at once", "at once"], "HSE06-D3(BJ)": ["at once", "at once", "at once", "at once"], "ωB97M-V": ["at once", "at once", "at once", "at once"]}}, "log10_share_of_sites_taken_if_it_did_not_react": {"r²SCAN+rVV10": [-9.2, -9.2, -9.1, -9.1], "rev-vdW-DF2": [-9.4, -9.3, -9.2, -9.2], "optB88-vdW": [-8.9, -8.9, -8.9, -8.9], "HSE06-D3(BJ)": [-9.2, -9.1, -9.1, -9.0], "ωB97M-V": [-8.6, -8.7, -8.7, -8.7], "spread": [0.8, 0.6, 0.5, 0.5]}}, "reactions": [{"equation": "C₈H₁₇S* + H₂ → OctSH + H*", "vibrations": "calculated", "over_its_transition_state_from_the_bound_molecule": {"log10_prefactor_per_second_at_250_C": 11.5, "arrhenius_activation_energy_eV_at_250_C": {"r²SCAN+rVV10": 1.39, "rev-vdW-DF2": 1.37, "optB88-vdW": 1.47, "HSE06-D3(BJ)": 1.43, "ωB97M-V": 1.67}, "log10_rate_constant_per_second": {"rev-vdW-DF2": [-4.8, -1.7, 0.4], "optB88-vdW": [-6.0, -2.7, -0.4, 1.2], "HSE06-D3(BJ)": [-5.5, -2.2, 0.0, 1.5], "ωB97M-V": [-8.4, -4.6, -2.0, -0.1]}}, "log10_reverse_rate_constant_per_second": {"r²SCAN+rVV10": [5.2, 6.6, 7.5, 8.1], "rev-vdW-DF2": [5.0, 6.4, 8.0], "optB88-vdW": [4.6, 6.0, 7.0, 7.7], "HSE06-D3(BJ)": [4.7, 6.1, 7.1, 7.8], "ωB97M-V": [2.4, 4.2, 5.5, 6.4]}, "desorption_of_its_by_product": {"log10_prefactor_per_second_at_250_C": 19.3, "arrhenius_activation_energy_eV_at_250_C": {"r²SCAN+rVV10": 0.9, "rev-vdW-DF2": 0.83, "optB88-vdW": 1.22, "HSE06-D3(BJ)": 0.85, "ωB97M-V": 1.04}, "log10_rate_constant_per_second": {"r²SCAN+rVV10": [8.6, 10.6, 12.0, 13.0], "rev-vdW-DF2": [9.4, 11.3, 12.6, "at once"], "optB88-vdW": [4.8, 7.6, 9.4, 10.8], "HSE06-D3(BJ)": [9.2, "at once"], "ωB97M-V": [6.9, 9.3, 10.9, 12.0]}}, "log10_chance_that_a_colliding_molecule_reacts_before_it_leaves": {"rev-vdW-DF2": [-19.5, -16.2, -14.0], "optB88-vdW": [-14.5, -12.8], "HSE06-D3(BJ)": [-19.9, -16.6, -12.6], "ωB97M-V": [-22.2, -18.5, -15.9, -14.0]}, "log10_rate_per_site_per_second": {"rev-vdW-DF2": [-14.2, -11.0, -8.8], "optB88-vdW": [-15.1, -11.6, -9.3, -7.6], "HSE06-D3(BJ)": [-14.6, -11.4, -9.1, -7.5], "ωB97M-V": [-17.0, -13.2, -10.7]}}]}, "notes_on_the_results": {"doubts": ["The layer is crowded, in that its weakest molecule gains 0.6 eV less than a lone one in r²SCAN+rVV10. Any one molecule's loss can relieve that, so a fast loss may only thin the layer."]}, "run_times": ["r²SCAN+rVV10 relaxation, with the learned potential PET-MAD choosing the steps, 6 runs (206 to 233 atoms): 158 to 531 s each on 16 vCPUs (Intel Xeon).", "r²SCAN+rVV10 single point, with a search for lower electronic states, 9 runs (206 to 233 atoms): 88 to 260 s each on 16 vCPUs (AMD EPYC, Intel Xeon).", "r²SCAN+rVV10 relaxation of a molecule in the DFT code, with the learned potential PET-MAD choosing the steps, 2 runs (2 to 27 atoms): 13 to 182 s each on 8 vCPUs (AMD EPYC, Intel Xeon).", "r²SCAN+rVV10 single point of a molecule in the DFT code, with a search for lower electronic states, 2 runs (2 to 27 atoms): 18 to 223 s each on 8 vCPUs (AMD EPYC, Intel Xeon).", "search for the step's paths with the learned potential PET-MAD and D3(BJ) (233 atoms): 3,302 s on 32 vCPUs (AMD EPYC).", "r²SCAN+rVV10 search for saddles and their ends in the DFT code, with the learned potential PET-MAD choosing the steps (233 atoms): 1,988 s on 16 vCPUs (Intel Xeon).", "anneals by molecular dynamics, and relaxations with a learned potential, and not DFT (206 atoms): 50 s on one shared H100.", "rev-vdW-DF2 single point of a molecule in the DFT code, with a search for lower electronic states, 2 runs (2 to 27 atoms): 10 to 53 s each on 8 vCPUs (AMD EPYC, Intel Xeon).", "optB88-vdW single point of a molecule in the DFT code, with a search for lower electronic states, 2 runs (2 to 27 atoms): 10 to 53 s each on 8 vCPUs (AMD EPYC, Intel Xeon).", "HSE06-D3(BJ) single point of a molecule in the DFT code, with a search for lower electronic states (2 atoms): 9 s on 8 vCPUs (AMD EPYC).", "ωB97M-V single point of a molecule in the DFT code, with a search for lower electronic states (2 atoms): 25 s on 8 vCPUs (AMD EPYC).", "HSE06-D3(BJ) single point of a molecule in the DFT code, with a search for lower electronic states (27 atoms): 40 s on 16 vCPUs (AMD EPYC).", "ωB97M-V single point of a molecule in the DFT code, with a search for lower electronic states (27 atoms): 235 s on 16 vCPUs (Intel Xeon).", "rev-vdW-DF2 single point, with a search for lower electronic states (231 atoms): 65 s on 16 vCPUs (AMD EPYC).", "optB88-vdW single point, with a search for lower electronic states (231 atoms): 160 s on 16 vCPUs (Intel Xeon).", "HSE06-D3(BJ) single point, with a search for lower electronic states (231 atoms): 334 s on 16 vCPUs (AMD EPYC).", "ωB97M-V single point, with a search for lower electronic states (231 atoms): 771 s on 16 vCPUs (AMD EPYC).", "rev-vdW-DF2 single points on 4 structures in the DFT code, with a search for lower electronic states (233 atoms): 642 s on 16 vCPUs (Intel Xeon).", "optB88-vdW single points on 4 structures in the DFT code, with a search for lower electronic states (233 atoms): 479 s on 16 vCPUs (Intel Xeon).", "HSE06-D3(BJ) single points on 4 structures in the DFT code, with a search for lower electronic states (233 atoms): 744 s on 16 vCPUs (AMD EPYC).", "ωB97M-V single points on 4 structures in the DFT code, with a search for lower electronic states (233 atoms): 6,279 s on 16 vCPUs (Intel Xeon).", "r²SCAN+rVV10 force constants by finite differences in the DFT code, 11 runs (206 to 233 atoms): 84 to 2,544 s each on 16 vCPUs (AMD EPYC, Intel Xeon).", "r²SCAN+rVV10 force constants by finite differences in the DFT code, 2 runs (2 to 27 atoms): 25 to 3,068 s each on 8 vCPUs (AMD EPYC, Intel Xeon)."]}